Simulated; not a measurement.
{"formula": "Ba3Sr7", "space_group": "Amm2", "property": "orbital make-up of the electronic states", "method": {"name": "r²SCAN, with Löwdin's projections of the states", "program": "our DFT code", "known_error": "In our tests on 61 crystals, our DFT code and VASP agreed within 0.05 eV on a centre and 1 point on a share nine times in ten, but another choice of orbitals often changes a share by 10 to 60% of itself, and typically moves a centre by 0.1 eV, or by 0.3 for an early metal's d and 0.7 for a metal's p."}, "notes": ["Our DFT code projects the states on free atoms' orbitals, made orthogonal by Löwdin's method, and our own script averages over energy, so counts and shares are approximate.", "A shell's centre is the mean energy of the middle 80% of its filled states, over all its element's atoms, and its marks are the means around their 10% and 90% points. Its count includes its share of the bonds, so a formally empty shell has one too.", "Energies are from the Fermi level, and states are counted down to −17 eV. A shell may have gaps between its marks, so its centre is a mean and needn't be a level. Weight in a distant band can pull a mark far out, and the centre too.", "Densities of states are of both spins, and are converged to about 5%, except beside narrow peaks and in dips. Those at the Fermi level are averaged over about 0.1 eV, so beside a steep edge they take in its tail.", "The rest of the states lies in shells that aren't named, such as most elements' outer s, or in no orbital, as between the atoms. Most metals' empty p shells aren't projected on, so their neighbours' counts and shares take in part of that weight.", "The empty d shells of Ba and Sr are projected on for the shares, and not for the counts.", "The d shells of Ba and Sr are wide enough to take in part of the neighbours' states, so their weight at the Fermi level can be too high.", "These states are calculated without spin–orbit coupling, which would split Ba 5p."], "caution": "The crystal's structure or ground state is in some doubt; see the notes after the results.", "structure": {"cell": {"a": 7.117, "b": 4.39, "c": 38.028}, "sites": [["Ba", "2a", 0, 0, 0], ["Ba", "2a", 0, 0, 0.3966], ["Ba", "2b", 0.5, 0, 0.1315], ["Sr", "2a", 0, 0, 0.1988], ["Sr", "2a", 0, 0, 0.5994], ["Sr", "2a", 0, 0, 0.7963], ["Sr", "2b", 0.5, 0, 0.3306], ["Sr", "2b", 0.5, 0, 0.5315], ["Sr", "2b", 0.5, 0, 0.7325], ["Sr", "2b", 0.5, 0, 0.9318]], "relaxed_in": "r²SCAN", "starting_structure": "a calculated one from the Alexandria database"}, "values": {"filled_shells": {"Ba 5p": {"electrons_per_atom": 6.0, "centre_eV": -14.57, "lower_mark_eV": -14.7, "upper_mark_eV": -14.5}}, "states_at_the_fermi_level_per_eV_per_atom": 0.52, "mean_states_per_eV_per_atom_in_ranges_from_the_fermi_level": {"−1.5 to 0 eV": 0.96, "−0.3 to 0 eV": 1.04, "0 to 0.3 eV": 0.57, "0 to 1.5 eV": 1.47}, "shares_at_the_fermi_level_percent": {"Sr 4d": 57, "Ba 5d": 27, "the rest": 16}, "states_at_the_fermi_level_per_eV_per_atom_of_its_element": {"Ba 5d": 0.47, "Sr 4d": 0.42}}, "ground_state": {"method": "r²SCAN", "program": "our DFT code", "energy_above_hull_meV_per_atom": 0, "magnetic_order": "none", "kind_of_order_is_decided_in_this_method": false}, "notes_on_the_results": {"notes": ["Within 1.5 eV of the Fermi level the density of states, per eV and atom and averaged over about 0.1 eV, is highest (2.16) at the upper end of that range. Within 1.5 eV of the Fermi level it is lowest (0.40) at +0.10 eV.", "The remaining notes are on the crystal's structure and ground state.", "The crystal's relaxation moved far from the starting structure.", "No moments are counted, by the atomic spheres and the net moment, but the run that gives the ground state's energy is spin-polarised, which the real crystal may not be. Its spin density's absolute value adds up to 0.65 μB per atom. Other results here may be for a state without spin. A rougher run with a net moment of 1 μB held in the primitive cell lay 24 meV per atom lower, so a state with moments probably lies lower."]}, "run_times": {"this_property": ["Our DFT code, r²SCAN single point with density of states, 2 runs (10 atoms, 320 k-points, 2,025-point k-mesh for the density of states, spin-polarised): 23 to 24 min each on 16 vCPUs (AMD EPYC).", "Of these, the runs added for the analysis of the shells (methods run: r²SCAN) used 6.3 vCPU-hours.", "Of these, the runs added for the analysis of the Fermi level (methods run: r²SCAN) used 6.0 vCPU-hours.", "A calculation may also rest on runs that weren't added for it."]}}